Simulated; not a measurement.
{"property": "the formation energy and dipole of a step, from a vicinal face", "crystal": "fcc Ni", "terrace": "(111)", "step": "the open step along [11-2]", "vicinal_face": "(243)", "PBEsol_sizes_ang": {"terraces' width": 7.34, "step's period": 4.24, "step's height": 2.0}, "series": ["The open step along [11-2] on Ni(111), by the terraces' width", "The open step along [11-2] between (111) terraces, on the (243) faces of fcc crystals, by the crystal"], "method": "Plane-wave PAW DFT in VASP 6.6.1, in r²SCAN+rVV10, PBEsol, RPBE and LDA, with the dataset Ni (made for PBE), a cutoff of 400 eV and 0.3 eV of first-order Methfessel–Paxton smearing, from which the energies are extrapolated to none. In rVV10, b is 11.95. PBEsol relaxed the atoms, keeping their symmetry, until no force passed 0.009 eV/Å, with rough real-space projectors and 24 k-points in the whole zone. Each method's energy is a single point on that structure, stretched to the method's own bulk lattice, on 117 k-points in PBEsol and as dense a mesh in the others. Each slab's energy includes a small correction for the truncation of its Ewald sum. The runs began ferromagnetic, with collinear spins. There is no spin–orbit, zero-point or thermal term. No reconstruction was tried, though some real faces and edges have one.", "definitions": "A vicinal face is a regular staircase of terraces and steps, each one layer high. The step's energy is the face's energy less that of its terraces, for each period or length of step, so it includes the steps' interaction at this spacing. The terraces' part is read from a straight line through the energies of relaxed flat slabs of 4 to 13 layers, whose single points have 2025 k-points, at as many Ni atoms for the area projected on the terrace. That fit, and the mean that gives the terrace's work function, weight the thicker slabs more. The dipole is the fall in the work function from the flat terrace's, times the face's area for each period of step and the vacuum's permittivity, and is positive with its positive end outward. Each slab was cut from the bulk crystal with a centre of inversion, so that its two faces are alike, and no atom is held. Lengths are in Å, and atoms are listed from the outermost in. Neighbours are those within 2.94 Å as cut. An atom's move and the mean change in its distances to them are from the slab as cut. Its d centre is the mean energy of its filled d states, relative to the Fermi level. Its moment is that within its PAW sphere.", "known_errors": "This method missed our check against 13 measured step energies, some of which are free energies at high temperature. r²SCAN+rVV10's median error was 17% (PBEsol 11%, LDA 14%, RPBE 41%), within our mark of 20%, but only 61% of clearly different pairs came in the right order, where we asked for 80%. Its eight values on Cu, Ag, Pt and Pb were all within 20%, and two on TiN(100) within 31%. On Nb(110) it was five times the measured value, whose surface probably held oxygen. Its dipoles were 28% under the measured one on Cu(111), and 76% under on Pt(111). In PBEsol tests, steps' energies on Cu(111), Cu(100), Ru(0001), Mo(110) and Ir(111) stayed within ±1.5% in slabs 16 to 24 Å thick. Al's were up to 17% higher at 18 Å than at 24 Å with a denser k-mesh and wider smearing, and their dipoles were up to 3.5 times as large, or of the other sign. From 24 to 36 Å, four of Al's then stayed within ±3%, though their dipoles still moved by 10 to 28%. One on Ir(110) varied by ±9% from 18 to 30 Å, one on Pb(100) by ±10% from 18 to 24 Å, and one on Pb(111) by ±13% from 18 to 36 Å. On wide terraces of Cu and Ag, a k-mesh 1.7 times as dense each way moved them by 1 to 3%. Relaxing in each method moved those on Cu, Ru, Mo and TiN(100) by at most 0.5%. None of 13 steps found a lower structure when shaken in a cell twice as long.", "step_energy_meV_per_period": {"r²SCAN+rVV10": 885, "PBEsol": 859, "RPBE": 692, "LDA": 909}, "step_energy_meV_per_ang": {"r²SCAN+rVV10": 208.2, "PBEsol": 202.5, "RPBE": 158.9, "LDA": 216.7}, "agreement": "The methods agree on its sign, and their range is 26% of their mean.", "changes_in_PBEsol's_energy_per_period_in_numerical_checks": {"a slab about 13 Å thick in place of 18": "+0 meV (0%)", "a k-mesh about 1.25 times as coarse each way": "+1 meV (0%)", "the two flat slabs of the nearest thicknesses in place of the line through all": "+0 meV (0%)"}, "vicinal_face's_surface_energy_J_per_m2": {"r²SCAN+rVV10": 2.778, "PBEsol": 2.643, "RPBE": 1.95, "LDA": 2.873}, "vicinal_face's_work_function_eV": {"r²SCAN+rVV10": 4.63, "PBEsol": 4.85, "RPBE": 4.51}, "step_dipole_debye_per_period": {"r²SCAN+rVV10": 0.291, "PBEsol": 0.314, "RPBE": 0.287}, "left_out": "That work function and the dipole aren't given in LDA, where the runs met their tolerance on the energy before the densities had settled enough for those.", "change_in_PBEsol's_dipole_on_the_thinner_slab": "-0.006 debye (2%)", "in_PBEsol": {"missing_neighbours_per_period_beyond_the_terraces'": 4.0, "estimate_from_the_terrace's_energy_and_square_roots_of_neighbour_counts_meV_per_period": 1134, "fall_in_the_step's_energy_by_relaxation_meV_per_period": 97, "slab": {"face": "(243)", "atoms": {"Ni": 54}, "thickness_in_the_terrace's_layers": 9.0, "cell_ang": [[4.24, 0.0, 0.0], [-1.413, 7.611, 0.0], [0.0, 0.0, 29.0]], "upper_face's_atoms_that_lack_neighbours": ["Ni at 2.47 0.79 22.88; 6 neighbours; moved by +0.00 -0.06 -0.13; bonds -2.7%; d centre -1.62 eV; 0.77 μB", "Ni at -1.07 7.27 22.62; 8 neighbours; moved by -0.01 -0.01 -0.08; bonds -1.3%; d centre -1.78 eV; 0.72 μB", "Ni at 1.05 6.10 22.33; 9 neighbours; moved by -0.01 +0.00 -0.04; bonds -0.9%; d centre -1.83 eV; 0.67 μB", "Ni at 3.18 4.93 22.03; 9 neighbours; moved by +0.00 +0.01 -0.02; bonds -0.7%; d centre -1.83 eV; 0.69 μB", "Ni at 1.06 3.75 21.74; 9 neighbours; moved by +0.00 +0.01 +0.00; bonds -0.5%; d centre -1.82 eV; 0.69 μB", "Ni at 3.17 2.58 21.45; 10 neighbours; moved by -0.01 +0.02 +0.04; bonds -0.2%; d centre -1.91 eV; 0.66 μB", "Ni at 1.03 1.42 21.13; 11 neighbours; moved by -0.03 +0.04 +0.04; bonds -0.2%; d centre -2.01 eV; 0.64 μB"]}}, "terrace's_surface_energy_J_per_m2": {"r²SCAN+rVV10": 2.426, "PBEsol": 2.298, "RPBE": 1.683, "LDA": 2.5}, "terrace's_work_function_eV": {"r²SCAN+rVV10": 4.96, "PBEsol": 5.21, "RPBE": 4.83, "LDA": 5.5}, "bulk_lattices_ang": {"r²SCAN+rVV10": {"a": 3.47}, "PBEsol": {"a": 3.462}, "RPBE": {"a": 3.554}, "LDA": {"a": 3.426}}, "bulk_moments_muB": {"r²SCAN+rVV10": 0.73, "PBEsol": 0.63, "RPBE": 0.66, "LDA": 0.6}, "run_times": ["r²SCAN+rVV10 fit of a bulk lattice, in VASP (1 atoms): 470 s on 16 vCPUs (AMD EPYC).", "PBEsol fit of a bulk lattice, in VASP (1 atoms): 123 s on 16 vCPUs (AMD EPYC).", "RPBE fit of a bulk lattice, in VASP (1 atoms): 62 s on 16 vCPUs (Intel Xeon).", "LDA fit of a bulk lattice, in VASP (1 atoms): 122 s on 16 vCPUs (AMD EPYC).", "PBEsol relaxation of a slab, in VASP, 2 runs (39 to 54 atoms): 928 to 2,339 s each on 32 vCPUs (AMD EPYC).", "r²SCAN+rVV10 single point of a slab, in VASP (54 atoms): 27,753 s on 32 vCPUs (AMD EPYC).", "PBEsol relaxation of a slab, in VASP, 10 runs (4 to 13 atoms): 81 to 776 s each on 16 vCPUs (AMD EPYC).", "r²SCAN+rVV10 single point of a slab, in VASP, 12 runs (4 to 13 atoms): 374 to 4,939 s each on 16 vCPUs (AMD EPYC, Intel Xeon).", "PBEsol single point of a slab, in VASP, 3 runs (39 to 54 atoms): 4,352 to 11,105 s each on 32 vCPUs (AMD EPYC, Intel Xeon).", "PBEsol single point of a slab, in VASP, 10 runs (4 to 13 atoms): 95 to 1,869 s each on 16 vCPUs (AMD EPYC).", "RPBE single point of a slab, in VASP (54 atoms): 10,723 s on 32 vCPUs (Intel Xeon).", "RPBE single point of a slab, in VASP, 10 runs (4 to 13 atoms): 90 to 1,719 s each on 16 vCPUs (AMD EPYC).", "LDA single point of a slab, in VASP (54 atoms): 9,604 s on 32 vCPUs (AMD EPYC).", "LDA single point of a slab, in VASP, 12 runs (4 to 13 atoms): 121 to 2,387 s each on 16 vCPUs (AMD EPYC, Intel Xeon)."]}